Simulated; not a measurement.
{"title": "Sb in place of N, by its depth in H-covered AlN(000-1)", "sort": "surface segregation", "process": "epitaxy on AlN from the vapour, or its doping, pretreatment or contamination", "equation": "Sb (deep) + N (shallow) → Sb (shallow) + N (deep)", "surface": "H-covered AlN(000-1): the face that ends in N. Three top atoms in four bear H.", "series": [{"series": "surface segregation, as the crystal changes (dopant: Sb; its sublattice: anion sites; face: (000-1); cover: H; with one top atom in four uncovered)", "what_changes": "the crystal", "here": "AlN"}, {"series": "surface segregation, as the face changes (dopant: Sb; its sublattice: anion sites; crystal: AlN; cover: H)", "what_changes": "the face", "here": "(000-1), with one top atom in four uncovered"}, {"series": "surface segregation, as the dopant changes (its sublattice: anion sites; crystal: AlN; face: (000-1); cover: H; with one top atom in four uncovered)", "what_changes": "the dopant", "here": "Sb"}], "method": {"slab": "The slab has 10 atomic layers, and was built at the bulk's r²SCAN+rVV10 lattice constants. Its lowest two layers are held, as is the underside's ending of H on three dangling bonds in four and NH₃ on the fourth. The top's reconstruction and cover were chosen, and weren't tested against others. The dopant was relaxed from the lattice's sites. No other form, such as an interstitial, was searched for. For this record DFT relaxed all but the 45 held atoms of the slab's 150 (Al₆₀SbN₆₂H₂₇), in a periodic cell of 10.75 by 10.75 Å at 120° (1.00 nm²) that is 27.5 Å high. Any DFT that went into making the slab beforehand, as for its lattice constants, was done in our DFT code, another plane-wave PAW code.", "dft": "Plane-wave PAW DFT in VASP 6.6.1, with a cutoff of 500 eV, a 2×2 mesh of k-points shifted from Γ by 0.5 and 0.5 of a step, Gaussian smearing of 0.02 eV and a dipole correction. The PAW datasets are VASP's Al, H_GW, N_GW_new and Sb_GW, whose projectors are applied in real space on slabs. Structures were converged on r²SCAN+rVV10's own forces, to 0.03 eV/Å unless a doubt says otherwise, by our optimiser, in which a learned potential only chooses the next point. Each energy is then a single point from a fresh start, with its total moment held at a whole number. Where a closed shell on a slab had orbitals that polarise easily, or a narrow gap, a start with opposed moments was tried too, and a triplet if that won, if the gap was narrow or, in r²SCAN+rVV10, if one atom had filled and empty levels close together. A molecule with a small gap was tried at other total moments. Other methods began from r²SCAN+rVV10's moments, and on a slab kept an open shell's total. The lowest state is given, and that search can miss a lower one. The values in HSE06-D3(BJ), rev-vdW-DF2 and RPBE are such single points on r²SCAN+rVV10's structures, and not those methods' own minima or saddles. RPBE has no dispersion term, so can put a state that dispersion binds, as it does a large adsorbed molecule, far too high. Short launches in RPBE start each run, seed its spins, and print the charges of r²SCAN+rVV10's orbitals, which they then hold still. Their energies and forces, of which VASP can warn, aren't used.", "search": "Each slab was relaxed by DFT from the built lattice, with no search for rebuilt forms, so a lower form may exist."}, "known_errors": ["This sort of step missed our check against measurements. Against 6 measured segregation enthalpies on Si(001) and Ge(001), r²SCAN+rVV10 was off by 0.29 eV on average (53% of their mean size), and too low in 4. On the same structures the error was 0.30 eV (53%) in HSE06-D3(BJ), 0.26 eV (47%) in rev-vdW-DF2, 0.28 eV (51%) in RPBE. Of 9 differences over 0.3 eV between those cases, r²SCAN+rVV10 had the right sign in 8, and was off by 0.39 eV (72%) on average. The references are all one laboratory's, from growth that may not have reached equilibrium, and no compound was checked. These checks, and any counts of repeated searches, are from calculations in our DFT code, another code. On our DFT code's structures for 81 cases, VASP's barriers and energies differed from that code's by a mean 0.016 eV in r²SCAN+rVV10 (1.4% of their mean size), by 0.009 eV or less in HSE06-D3(BJ) and RPBE (under 1%), and by 0.031 eV in rev-vdW-DF2 (3%). In the 38 quickest of 64 cases that were repeated whole, r²SCAN+rVV10's values differed by a median 0.013 eV (1%). But three of those searches ended with another path or site, and had values up to fourfold, or 1.5 eV, apart.", "In our DFT code, a finer k-mesh moved barriers and reaction energies by under 0.01 eV on average (under 1%), and by 0.17 eV at most.", "Segregation energies can depend more on the k-mesh than that average, where the dopant gives a carrier. A dopant can also give its carrier to the surface's own states, and its energy then needn't have levelled off by the deep reference's layer. Those tests were in our DFT code.", "Energies are electronic ones, extrapolated to no smearing, with no zero-point, thermal or entropy terms and no spin–orbit coupling. They hold for this slab and coverage, and the slab's size wasn't varied for this case."], "doubts": ["Some of these results are doubtful; see the notes after them."], "values": [{"quantity": "segregation energy to the top atomic layer (a covered site)", "definition": "The neutral slab's energy with the Sb atom there, less that with it in the fifth atomic layer, so it's negative where the shallower site is favoured. There is one Sb atom to 100 Å² of the face, so neither state is the dilute bulk's. Where a layer has several such sites, the lowest counts. In a covered site the Sb atom starts bonded to that site's H.", "eV": {"r²SCAN+rVV10": -4.15, "HSE06-D3(BJ)": -3.59, "rev-vdW-DF2": -3.93, "RPBE": -4.08}, "agreement": "The slab's 3 methods with dispersion agree on the sign, and span 0.56 eV, or 13% of r²SCAN+rVV10's value. RPBE, without dispersion, has the same sign as r²SCAN+rVV10."}, {"quantity": "segregation energy to the top atomic layer (a threefold site)", "definition": "As for the value before, at this site.", "eV": {"r²SCAN+rVV10": -5.64, "HSE06-D3(BJ)": -5.2, "rev-vdW-DF2": -5.32, "RPBE": -5.47}, "agreement": "The slab's 3 methods with dispersion agree on the sign, and span 0.44 eV, or 8% of r²SCAN+rVV10's value. RPBE, without dispersion, has the same sign as r²SCAN+rVV10."}, {"quantity": "segregation energy to the third atomic layer", "definition": "As for the value before, at this site.", "eV": {"r²SCAN+rVV10": -0.31, "HSE06-D3(BJ)": -0.21, "rev-vdW-DF2": -0.37, "RPBE": -0.44}, "agreement": "The slab's 3 methods with dispersion agree on the sign, and span 0.16 eV, or 52% of r²SCAN+rVV10's value. RPBE, without dispersion, has the same sign as r²SCAN+rVV10."}], "notes": ["HSE06-D3(BJ)'s exact exchange is on VASP's coarser grid (PRECFOCK = Fast). "], "states": {"about": "All of these are r²SCAN+rVV10's, unless a key names another method. An atom's number is its place in the cell, and a bonded neighbour is any atom within about 1.3 times the sum of the covalent radii, which at a saddle can be a mere contact. A slab's gap and edges are those of the whole thin slab at its k-points, surface states and underside included, so they aren't the material's own. Those points omit Γ, so they can overstate even the slab's gap, and serve only to compare states. The dipole is the whole cell's, and is positive where its positive end is on top. Bader's charges are from VASP's smooth valence density, in basins that critic2 found, and in tests lay up to 0.23 e from those of our DFT code (about 6% of Si's, and 10% of H's). ", "each": [{"state": "Sb in the top atomic layer (a covered site)", "formula": "Al₆₀SbN₆₂H₂₇", "forms_relaxed_by_dft": 1, "bonded_neighbours_Å": {"Sb5": "H149 1.72, Al19 2.70, Al15 2.70, Al18 2.88"}, "bader_charges_e": {"Sb5": -0.96}, "gap_eV": {"r²SCAN+rVV10": 2.85, "HSE06-D3(BJ)": 3.42}, "band_edges_from_the_vacuum_eV": {"r²SCAN+rVV10": {"highest_filled": -4.17, "lowest_empty": -1.32}, "HSE06-D3(BJ)": {"highest_filled": -4.51, "lowest_empty": -1.09}}, "dipole_e_Å": 0.79, "positions_Å": "Sb5 1.56 3.10 20.29; Al15 0.91 1.36 18.33; Al18 3.64 3.10 18.29; Al19 0.91 4.85 18.33; H149 3.26 3.10 20.54"}, {"state": "Sb in the top atomic layer (a threefold site)", "formula": "Al₆₀SbN₆₂H₂₇", "forms_relaxed_by_dft": 1, "bonded_neighbours_Å": {"Sb1": "Al23 2.63, Al15 2.63, Al13 2.63"}, "bader_charges_e": {"Sb1": -1.88}, "gap_eV": {"r²SCAN+rVV10": 3.37, "HSE06-D3(BJ)": 3.75}, "band_edges_from_the_vacuum_eV": {"r²SCAN+rVV10": {"highest_filled": -4.49, "lowest_empty": -1.12}, "HSE06-D3(BJ)": {"highest_filled": -4.78, "lowest_empty": -1.04}}, "dipole_e_Å": 0.64, "positions_Å": "Sb1 1.79 0.00 20.20; Al13 3.65 0.00 18.33; Al15 0.87 1.60 18.33; Al23 0.87 -1.60 18.34"}, {"state": "Sb in the third atomic layer", "formula": "Al₆₀SbN₆₂H₂₇", "forms_relaxed_by_dft": 1, "bonded_neighbours_Å": {"Sb27": "Al39 2.40, Al41 2.40, Al37 2.41, Al15 2.44"}, "bader_charges_e": {"Sb27": -2.06}, "gap_eV": {"r²SCAN+rVV10": 2.4, "HSE06-D3(BJ)": 2.75}, "band_edges_from_the_vacuum_eV": {"r²SCAN+rVV10": {"highest_filled": -3.27, "lowest_empty": -0.87}, "HSE06-D3(BJ)": {"highest_filled": -3.61, "lowest_empty": -0.86}}, "dipole_e_Å": 0.97, "positions_Å": "Al15 0.95 1.46 19.19; Sb27 0.88 1.58 16.76; Al37 1.96 -0.29 15.69; Al39 -1.24 1.56 15.65; Al41 1.96 3.41 15.65"}, {"state": "Sb in the fifth atomic layer", "formula": "Al₆₀SbN₆₂H₂₇", "forms_relaxed_by_dft": 2, "bonded_neighbours_Å": {"Sb49": "Al61 2.38, Al71 2.38, Al63 2.38, Al37 2.43"}, "bader_charges_e": {"Sb49": -2.06}, "gap_eV": {"r²SCAN+rVV10": 2.0, "HSE06-D3(BJ)": 2.34}, "band_edges_from_the_vacuum_eV": {"r²SCAN+rVV10": {"highest_filled": -2.66, "lowest_empty": -0.66}, "HSE06-D3(BJ)": {"highest_filled": -2.98, "lowest_empty": -0.64}}, "dipole_e_Å": 1.23, "positions_Å": "Al37 1.79 0.00 16.61; Sb49 1.79 0.00 14.18; Al61 3.94 0.00 13.16; Al63 0.72 1.86 13.15; Al71 0.72 -1.86 13.15"}]}, "notes_on_the_results": {"doubts": ["As DFT relaxed the state “Sb in the top atomic layer (a covered site)”, Sb5–Al41 parted.", "As DFT relaxed the state “Sb in the top atomic layer (a threefold site)”, Sb1–Al37 parted.", "As DFT relaxed the state “Sb in the fifth atomic layer”, N1–Al37 formed.", "The slab is bonded otherwise in the state “Sb in the top atomic layer (a covered site)” than in “Sb in the fifth atomic layer” (N1–Al37 parted), so the energy between them includes that rebuilding.", "The slab is bonded otherwise in the state “Sb in the top atomic layer (a threefold site)” than in “Sb in the fifth atomic layer” (Sb1–Al37 parted), so the energy between them includes that rebuilding.", "The slab is bonded otherwise in the state “Sb in the third atomic layer” than in “Sb in the fifth atomic layer” (N1–Al37 parted), so the energy between them includes that rebuilding."]}, "run_times": ["r²SCAN+rVV10 relaxation in VASP, with the learned potential PET-MAD choosing the steps, 5 runs (150 atoms): 1,145 to 2,894 s each on 32 vCPUs (AMD EPYC, Intel Xeon).", "r²SCAN+rVV10 single point in VASP, after a rough start in RPBE, 5 runs (150 atoms): 449 to 1,147 s each on 32 vCPUs (AMD EPYC).", "rev-vdW-DF2 single point in VASP, after a rough start in RPBE, 4 runs (150 atoms): 465 to 1,171 s each on 16 vCPUs (AMD EPYC).", "RPBE single point in VASP, after a rough start in RPBE, 4 runs (150 atoms): 359 to 873 s each on 16 vCPUs (AMD EPYC).", "HSE06-D3(BJ) single point in VASP, after a rough start in RPBE, 4 runs (150 atoms): 4,702 to 12,366 s each on 32 vCPUs (AMD EPYC)."]}